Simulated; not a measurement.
{"formula": "FeIn2TeO8", "space_group": "Cmmm", "property": "lattice thermal conductivity", "of": {"temperature_K": 600}, "method": {"name": "the phonons' Boltzmann equation with three-phonon, four-phonon and isotope scattering but none by electrons or spins, and wave-like tunnelling between branches, on forces from r²SCAN+U", "program": "The DFT code, phono3py 4.13 and FourPhonon 1.3, with our own scripts for the force constants", "known_error": "In our test on six metals, against the lattice's part in published calculations that have the electrons' scattering, three came within 15% and three were about 2 to 4 times too high, and four carbides and nitrides that we checked for their high values were 4 to 9 times too high."}, "notes": ["The crystal is taken as perfectly ordered, and any mixing of its elements on one kind of site, as in a solid solution, would usually lower the conductivity, and greatly if their masses differ widely.", "The conductivity is a mean over directions, for the perfect lattice as it is at 0 K, whether or not that survives to this temperature.", "The force constants were fitted to the forces in 58 randomly displaced supercells, without the long-range forces of Born charges, which need a gap.", "The forces are those of the antiferromagnetic state that was calculated, at 0 K. Heat that the spins carry is left out, and so is their scattering of phonons. That scattering would lower the lattice's part, above all where the spins are disordered.", "The strongest bonds set the cubic forces' share, which says little of a loosely held atom.", "The carriers' medians are weighted by the heat that each mode carries, and that of the free path needn't be the product of the other two. These medians follow whichever modes still carry the heat, so more scattering can raise them.", "Branches are counted from the lowest at each wavevector.", "The phonons' mesh has 686 wavevectors, and a listed mode's share of the heat is that of all its equivalent wavevectors together. The modes nearest Γ also stand for the longer waves that the mesh misses, so their shares, and those of the lowest frequencies, depend on the mesh.", "Tunnelling between branches is in the conductivity, and is left out of the shares of the heat and of the medians.", "An element's sites are numbered in the order in which the structure lists them.", "The heat capacity and the diffusivity too are the vibrations' alone.", "The supercells' electrons are smeared by 0.2 eV, which weakens any anomaly that comes from the Fermi surface.", "Wavevectors q are in the reciprocal axes of the conventional cell.", "The values leave out spin–orbit coupling.", "The remaining notes are on the crystal's structure and ground state.", "r²SCAN+U can choose the wrong magnetic order, or give one to a crystal that really has none."], "caution": "Some of these results are doubtful; see the notes after them.", "values": {"conductivity_W_per_m_K": 5.4, "conductivity_by_axis_W_per_m_K": {"a": 6.4, "b": 4.0, "c": 5.8}, "isotopically_pure_conductivity_W_per_m_K": 5.4, "conductivity_in_100_nm_grains_W_per_m_K": 4.5, "conductivity_by_axis_within_one_100_nm_grain_W_per_m_K": {"a": 5.3, "b": 3.5, "c": 4.8}, "frequency_below_which_heat_is_carried_in_100_nm_grains_cm-1": {"50%": 103, "90%": 274}, "percent_of_heat_by_the_lowest_three_branches_in_100_nm_grains": 56, "lattice_thermal_diffusivity_mm2_per_s": 1.6, "isochoric_heat_capacity_MJ_per_m3_K": 3.25, "heat_carriers": {"median_free_path_nm": 10, "median_speed_km_per_s": 3.5, "median_lifetime_ps": 2.7, "percent_of_heat_capacity_that_carries_half_the_heat": 1.8}, "frequency_below_which_heat_is_carried_cm-1": {"50%": 91, "90%": 241}, "percent_of_heat_by_frequency_cm-1": {"0 to 50": 18, "50 to 100": 38, "100 to 150": 20, "150 to 200": 10, "200 to 250": 4, "250 to 300": 3, "300 to 350": 2, "over 350": 4}, "percent_of_heat_by_branch": {"1": 22, "2": 23, "3": 17, "4": 3, "5": 4, "6": 7, "7 to 36": 24}, "modes_that_carry_the_most_heat": [{"branch": 3, "at": "q = (1/7, 1/7, 0)", "equivalent_wavevectors": 4, "frequency_cm-1": 61, "speed_km_per_s": 7.1, "lifetime_ps": 8.3, "percent_of_heat": 2.3}, {"branch": 2, "at": "q = (0, 0, 1/7)", "equivalent_wavevectors": 2, "frequency_cm-1": 33, "speed_km_per_s": 4.2, "lifetime_ps": 32, "percent_of_heat": 2.0}, {"branch": 2, "at": "q = (1/7, 0, 0)", "equivalent_wavevectors": 2, "frequency_cm-1": 32, "speed_km_per_s": 4.3, "lifetime_ps": 32, "percent_of_heat": 1.9}, {"branch": 1, "at": "q = (0, 1/7, 1/7)", "equivalent_wavevectors": 4, "frequency_cm-1": 36, "speed_km_per_s": 3.9, "lifetime_ps": 22, "percent_of_heat": 1.9}, {"branch": 3, "at": "q = (1/7, 1/7, 1/7)", "equivalent_wavevectors": 8, "frequency_cm-1": 82, "speed_km_per_s": 6.8, "lifetime_ps": 3.9, "percent_of_heat": 1.8}, {"branch": 3, "at": "q = (0, 0, 1/7)", "equivalent_wavevectors": 2, "frequency_cm-1": 56, "speed_km_per_s": 7.3, "lifetime_ps": 9.8, "percent_of_heat": 1.8}, {"branch": 2, "at": "q = (1/7, 0, 1/7)", "equivalent_wavevectors": 4, "frequency_cm-1": 44, "speed_km_per_s": 4.0, "lifetime_ps": 16, "percent_of_heat": 1.6}, {"branch": 3, "at": "q = (1/7, 0, 1/7)", "equivalent_wavevectors": 4, "frequency_cm-1": 80, "speed_km_per_s": 7.3, "lifetime_ps": 4.8, "percent_of_heat": 1.4}], "heat_capacity_weighted_anharmonic_linewidth_percent_of_frequency": 4.6, "cubic_forces_at_classical_thermal_displacements_percent_of_harmonic": 22, "four_phonon_percent_of_heat_carrying_phonons_scattering": 14, "tunnelling_percent_of_conductivity": 12}, "structure": {"cell": {"a": 6.522, "b": 6.863, "c": 6.331}, "sites": [["Fe", "2a", 0, 0, 0], ["In", "4l", 0, 0.5, 0.2462], ["Te", "2d", 0, 0, 0.5], ["O", "4g", 0.2806, 0, 0], ["O", "4h", 0.2909, 0, 0.5], ["O", "8n", 0, 0.1815, 0.2627]], "relaxed_in": "r²SCAN+U (U = 2.5 eV on Fe)", "starting_structure": "a calculated one from the Alexandria database"}, "ground_state": {"method": "r²SCAN+U", "program": "dft", "energy_above_hull_meV_per_atom": 124, "magnetic_order": "antiferromagnetic"}, "notes_on_the_results": {"notes": ["In r²SCAN+U the crystal has no gap, or one of under 0.1 eV. Heat that electrons carry, which is most of a good metal's, is left out, and so is their scattering of phonons. In our test, InAs, InSb and black phosphorus, whose calculated gaps are under 0.1 eV, came within 13% of their measured conductivities. Cu, TiC and θ-TaN came within 15% of the lattice's part in published calculations that have that scattering, but W was 4 times as high. Al was about 2 to 3.5 times as high as published even without it. TiN, HfN, TaC and NbC, which were checked for their high values, were 4 to 9 times as high as published lattice parts.", "The conductivity would be 16% higher without four-phonon scattering, and 1% higher in the relaxation-time approximation.", "Our own correction for the longest sound waves, which phono3py's mesh samples poorly, gives 9% of the conductivity.", "The grains' walls are taken to scatter every phonon. The conductivity in grains includes 0.62 W/(m K) of tunnelling, which was calculated again with the walls' scattering added to the modes' widths. The values by axis within one grain include tunnelling.", "Tunnelling isn't calculated again for the mean values without four-phonon scattering and with one isotope of each element, but is held at 0.62 W/(m K).", "By the fitted force constants, the lowest optical mode at Γ is 85 cm⁻¹, with 100% of its kinetic energy on O (40% on O3 and 40% on O2); and the lowest mode of the waves that double the cell, at q = (0, 0, 1/2), is 45 cm⁻¹, moving the atoms mostly along b, with 43% of its kinetic energy on Te, 40% on In and 17% on O (11% on O3). A mode can be low because its atoms are heavy, so these shares needn't show which atom is held most loosely. But a separate calculation by frozen waves gave 26 cm⁻¹ for the lowest mode of the waves that double the cell. So at least one of the two calculations is off there, and the conductivity may be too.", "At 600 K its phonons are strongly damped. Heat then also shifts their frequencies, which is left out, and can change the value by a third or more.", "A separate calculation of its harmonic spectrum, by frozen waves, found no imaginary mode at its own wavevectors.", "The remaining notes are on the crystal's structure and ground state.", "The ground state's Fermi level lies about 1.1 eV below a gap of about 0.9 eV, with 2 holes between them for every 24 atoms.", "The crystal comes out as a metal with its U, which suits insulators: a U favours moments, and an order of charges or orbitals that would open a gap can be missed."]}, "run_times": {"this_property": ["Drawing of randomly displaced supercells: 2 s on 4 vCPUs (AMD EPYC).", "r²SCAN+U single point, 62 runs (spin-polarised): from 69 s (72 atoms, 24 k-points) to 8.8 min (120 atoms, 48 k-points) on 16 vCPUs (AMD EPYC), summing to 2.7 h.", "phono3py and FourPhonon, phonon Boltzmann transport with three-phonon scattering and randomly sampled four-phonon processes, after a fit of force constants to given forces (12 atoms, 686 three-phonon q-points): 4.2 min on 16 vCPUs (AMD EPYC).", "Together these used 45 vCPU-hours."]}}